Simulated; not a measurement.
{"material": "amorphous Ga₈₇Sn₁₃ oxide", "nominal_atomic_percent": {"Ga": 33.92, "O": 61.01, "Sn": 5.07}, "how_its_cells_were_made": "The learned potential PET-MAD-S 1.6 cooled 6 melts of about 100 atoms (starting temperature 2800 to 3200 K) at 63 to 71 K/ps, with its pressure corrected to DFT's, to 45% of their starting temperature, and then to 300 K in a few ps. VASP, in r²SCAN+rVV10 without spin, then relaxed each glass's atoms and volume at 0 K. Springs kept the hot anions from pairing. So fast a quench leaves more disorder than a real glass has, and the composition may really crystallise or unmix.", "cell": "Number 2 of 6. One cell's values scatter about the glass's.", "atoms_in_the_cell": {"Ga": 34, "O": 61, "Sn": 5}, "structure": {"method": "A learned potential's quench, last relaxed in r²SCAN+rVV10 by our DFT code.", "cubic_cell_side_angstrom": 10.592, "positions_angstrom": {"Ga": [[7.76, 0.55, 9.98], [4.75, 3.5, 9.06], [8.24, 0.21, 2.34], [3.86, 0.3, 7.43], [10.56, 2.75, 0.48], [2.53, 2.36, 5.2], [5.36, 10.59, 1.19], [0.48, 7.1, 3.08], [7.13, 4.49, 3.46], [3.64, 4.36, 3.09], [10.54, 4.06, 3.35], [9.86, 7.44, 5.65], [2.22, 5.01, 0.33], [4.07, 6.63, 7.84], [5.16, 6.83, 4.75], [6.21, 1.3, 7.29], [0.06, 1.75, 6.87], [5.94, 8.2, 9.72], [7.96, 5.97, 1.01], [7.94, 3.43, 9.35], [3.02, 2.37, 0.75], [9.74, 9.19, 8.06], [1.37, 0.22, 9.42], [1.94, 7.99, 6.05], [6.31, 2.97, 1.36], [2.13, 5.2, 5.61], [9.91, 9.0, 0.53], [10.33, 6.16, 10.04], [5.16, 6.47, 1.73], [8.37, 0.29, 5.61], [7.72, 8.0, 3.46], [5.02, 4.16, 6.19], [8.17, 6.29, 8.17], [6.43, 8.7, 6.66]], "O": [[5.55, 10.08, 7.55], [9.98, 10.46, 1.66], [4.15, 7.71, 9.33], [6.84, 7.59, 8.21], [7.31, 6.34, 2.79], [9.53, 7.24, 0.88], [6.59, 0.26, 5.4], [4.95, 4.98, 7.9], [1.56, 6.54, 9.96], [1.0, 9.2, 10.29], [3.49, 5.68, 4.37], [2.4, 6.48, 7.03], [3.81, 2.7, 3.86], [2.42, 3.79, 1.82], [8.9, 1.91, 6.25], [6.37, 6.89, 0.39], [2.71, 10.09, 8.48], [0.93, 6.68, 4.94], [9.7, 7.34, 8.65], [6.58, 2.59, 3.25], [6.25, 3.55, 10.14], [4.99, 10.53, 3.07], [4.63, 1.87, 8.24], [4.8, 7.54, 6.43], [2.89, 9.02, 4.98], [2.25, 0.4, 2.81], [7.2, 1.14, 1.14], [1.46, 1.6, 0.06], [3.84, 9.35, 1.06], [0.11, 3.57, 7.16], [7.84, 4.18, 1.65], [3.75, 0.97, 5.72], [9.14, 0.41, 3.96], [0.3, 8.67, 6.59], [1.3, 3.86, 4.58], [3.23, 3.72, 9.99], [0.06, 0.42, 8.12], [0.97, 1.28, 5.26], [6.03, 5.14, 4.95], [5.25, 4.65, 2.21], [7.41, 9.23, 2.19], [10.49, 2.48, 2.37], [7.46, 1.61, 8.53], [1.7, 8.18, 2.23], [8.88, 4.18, 4.29], [3.43, 6.33, 1.04], [6.03, 2.66, 6.0], [4.7, 1.77, 0.98], [8.4, 9.41, 6.73], [0.2, 5.51, 2.35], [4.79, 7.67, 3.11], [8.54, 5.34, 9.86], [0.46, 4.4, 10.49], [8.91, 6.1, 6.4], [7.71, 4.35, 7.73], [6.19, 9.93, 10.25], [8.92, 9.72, 9.72], [6.81, 7.92, 5.02], [3.17, 3.75, 6.33], [9.09, 2.24, 10.2], [9.56, 7.98, 3.9]], "Sn": [[2.62, 8.02, 0.18], [0.43, 0.74, 3.28], [8.98, 4.01, 6.26], [3.33, 9.26, 3.09], [5.33, 1.46, 4.37]]}}, "density": {"method": "The volume that VASP's r²SCAN+rVV10 gave after the learned potential's quench.", "known_error": "It was 4% from the measured density (root mean square) in 45 oxide glasses and dense films.", "g_per_cm3": 5.51}, "thermal_conductivity": {"method": "Calculated by the harmonic theory of Allen and Feldman, in r²SCAN+rVV10 without spin, by our plane-wave PAW DFT code. That relaxed the cell's atoms again at its volume, to 0.003 eV/Å, and found its force constants by perturbation theory, at 500 eV and Γ. They were interpolated to 4×4×4 wavevectors, with the long-ranged forces of the Born charges. A mode's diffusivity sums its couplings to the others by the heat flux, and we gave that sum's delta function a Gaussian's standard deviation of 1.1 meV, which is four spacings of the lower half of the modes. The modes have Bose–Einstein statistics, and the structure is frozen at every temperature. Anharmonicity, the long free paths of sound waves, any electrons' heat and a film's interfaces are left out.", "known_error": "It usually reads low, and it failed its check on films. For about 55 bulk oxide glasses at room temperature, it gave a median 0.8 of the measured value, and 0.65 to 1.1 for eight in ten. About a quarter of those were measured as diffusivities, which we multiplied by our own heat capacities. For 19 oxide and nitride films the median was 0.8 too, but that range was 0.5 to 1.6, and it predicted the changes between one laboratory's films no better than assuming none. In–Zn and In–Ga–Zn oxides read 0.45 to 0.75, and no oxide of Hf or Zr could be checked. Other temperatures are nearly unchecked, and the cold values can be much lower still, as Si₃N₄'s was at 100 K.", "at_300_k_w_per_m_k": 0.859, "along_x_y_and_z_at_300_k_w_per_m_k": [0.844, 0.89, 0.845], "by_temperature_w_per_m_k": {"100 K": 0.474, "150 K": 0.632, "200 K": 0.737, "250 K": 0.809, "300 K": 0.859, "400 K": 0.922, "500 K": 0.957, "600 K": 0.977}}, "dielectric_response": {"method": "Perturbation theory in r²SCAN+rVV10 by our DFT code, on a shifted 2×2×2 mesh, with the ions' part from the harmonic modes at Γ. One soft mode can dominate that part in a cell.", "known_error": "These weren't themselves checked against measurements. In 356 oxide cells both constants were a median 2% above those of a method in VASP, whose static constant erred by about 25% against measured oxides. That one was 1.6 to 1.8 times too high for five of nine films with much La or Zr, and only 0.4 to 0.6 of the four highest measured constants, those of Nb₂O₅, SrTa₂O₆, LaLuO₃ and a bismuth borate.", "electronic_dielectric_constant": 3.73, "static_dielectric_constant": 11.9, "mean_born_charges_e": {"Ga": 2.98, "O": -1.99, "Sn": 3.97}}, "run_times": ["r²SCAN+rVV10 relaxation, perturbation theory with a field and Allen–Feldman sums in our DFT code (100 atoms): 568 s on 16 vCPUs (AMD EPYC)."]}